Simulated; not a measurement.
{"subject": "Diffusion of one V adatom on monolayer 1T-ZrS₂", "series": ["Adatoms on monolayer 1T-ZrS₂, in which the adatom changes", "V adatoms on free-standing monolayers, in which the monolayer changes"], "substrate": "The cell has Zr₁₆S₃₂ and one adatom, in 14.71 × 14.71 Å at 60°, and is 18.4 Å high. The sheet is free-standing, with no atom held, and its unstrained r²SCAN+rVV10 lattice constant is 3.678 Å. The clean slab was relaxed in each semilocal method, also from one random shake, which found nothing lower by over 0.02 eV.", "method": {"r²SCAN+rVV10": "Plane-wave PAW in the DFT code, with a cutoff of 450 eV (the middle of a smooth one), 2 × 2 k-points centred on Γ, Gaussian smearing of 0.01 eV extrapolated to zero, and a dipole correction. Spin is collinear, with a free moment. Each site and saddle is converged to 0.03 eV/Å on DFT's own forces, and each saddle's DFT curvature along its path is negative or nearly zero, unless a doubt says otherwise. Forces had an SCF tolerance of 1e-6 eV an atom, which is looser than the default. Each energy had the default, and the program's search for lower electronic states.", "rev-vdW-DF2": "Converged in the same way at its own lattice constant (-0.4%), with a cutoff of 420 eV. Its points began at r²SCAN+rVV10's, and it had no search of its own for other sites or paths.", "PBEsol": "Converged in the same way at its own lattice constant (-1.2%), with a cutoff of 420 eV. Its points began at r²SCAN+rVV10's, and it had no search of its own for other sites or paths.", "HSE06+D3(BJ)": "Single points on r²SCAN+rVV10's structures, at 420 eV, with the search for lower electronic states. D3 has its published weights, under which its coefficients can jump along a path, so the barriers are HSE06's without it. Only each route's highest saddle was repeated.", "search": "The learned potential PET-OMat-S v1.0.0, corrected to this case's 26 r²SCAN+rVV10 points, proposed the structures. From 8 unlike places it found 2 sites and traced 2 paths between sites. Exchange with the surface's atoms isn't covered. Every energy here is DFT's, but which sites a saddle joins, and the stability of each point in other directions, rest on that corrected potential.", "left_out": "The energies have no zero-point or thermal part, and no spin–orbit coupling. The cell is neutral, and the surface has no defects but those named."}, "known_errors": ["Against 87 measured barriers on flat faces, mostly of metals, r²SCAN+rVV10's median error is 26% (0.08 eV), more often too high than too low, which misses our mark of 20%. Between cases that share an adatom or a substrate and differ by over 0.1 eV, it has the right order in 169 of 186 pairs, with a mean error of 47% of the mean difference. The measurements have errors too, and those of different laboratories sometimes differ severalfold. Only 9 of them aren't on metals (Ge(001), Si(001), TiO2(110), graphene), and there the median error is 31% (0.09 eV), or 26% in PBEsol.", "Against 26 measured adsorption energies of metal atoms, nearly all on metals, r²SCAN+rVV10's median error is 26% (0.53 eV; always guessing the measured median gives 15%), and it binds too strongly in 21. That misses our mark of 10%.", "A harder search from other starts, begun on another potential, was made for 10 random cases of this sort. It changed 1 of 8 barriers by over 0.03 eV (+0.03 eV), and 1 more had a value in only one of the searches. Rearranged structures are only met by chance, and it met one over 0.1 eV below the usual search's lowest in none of those cases. In one its lowest site was 0.4 eV (15%) higher.", "In 5 random cases on sheets, a wider cell changed barriers by a mean of 0.01 eV (2% of their mean size) and at most 0.02 eV, and adsorption energies by a mean of 0.03 eV (1% of their mean size) and at most 0.08 eV. In 1 case the larger cell gave no barrier."], "meanings": "An adsorption energy is from the clean slab and the free atom, and is negative where the atom binds. A barrier for hopping is the highest saddle on the lowest route that was found from the adatom's lowest site to a copy of it, less that site's energy. A structure counts as rearranged, and not as a site, if an atom of the slab has left its place, or if the adatom lies over 2 Å below where it would touch the slab from above (by covalent radii).", "doubts": ["Some of these results are doubtful; see the notes after them."], "energies_eV": {"barrier for hopping, in the easiest direction": {"r²SCAN+rVV10": 0.838, "rev-vdW-DF2": 1.048, "PBEsol": 1.158, "HSE06": 0.704}, "adsorption energy": {"r²SCAN+rVV10": -3.838, "rev-vdW-DF2": -4.353, "PBEsol": -4.927, "HSE06+D3(BJ)": -3.528}}, "agreement_between_methods": ["The barrier for hopping spans 0.454 eV among these 4 methods, or 48% of their mean size.", "The adsorption energy spans 1.399 eV among these 4 methods, or 34% of their mean size.", "They agree on the sign of each energy that more than one of them gives."], "rates_per_second": {"about": "At 25, 100, 250 and 400 °C, for crossing one copy of that saddle from the site that its barrier counts from, by transition-state theory with no tunnelling or recrossing. Every method takes r²SCAN+rVV10's prefactors, which treat the adatom alone, on a held slab, as a quantum harmonic oscillator. The prefactors haven't been checked against measurements, and an error of 0.1 eV in a barrier changes a rate 49-fold at 25 °C and 5.6-fold at 400 °C.", "hopping, in the easiest direction": {"prefactor": "6.0e12, 5.9e12, 5.8e12, 5.8e12 (from vibrations of 4.6, 7.4 and 7.4 THz at the site, and 5.6 and 7.8 THz across the saddle)", "r²SCAN+rVV10": "4.1e-2, 2.8e1, 4.9e4, 3.1e6", "rev-vdW-DF2": "1.2e-5, 4.1e-2, 4.7e2, 8.3e4", "PBEsol": "1.6e-7, 1.4e-3, 4.1e1, 1.2e4", "HSE06": "7.5e0, 1.8e3, 9.6e5, 3.1e7", "fastest_over_slowest": "4.7e7, 1.4e6, 2.4e4, 2.5e3"}}, "routes_in_r²SCAN+rVV10": {"barrier for hopping, in the easiest direction": "Routes of this height span the whole plane. On the corrected potential one of them has 2 moves, of 2.2 and 2.1 Å, and advances by (1.8, -3.2) Å."}, "sites_and_saddles_in_r²SCAN+rVV10": {"lowest site": {"place": "the site above a chalcogen of the lower plane", "nearest_neighbours_A": "3 S at 2.30, 1 Zr at 3.18, 2 Zr at 3.22", "height_over_the_clean_slab's_outermost_atom_A": 0.85, "most_displaced_atom_of_the_slab": "Zr, by 0.09 Å", "adatom's_Bader_charge_e": 1.2, "adatom's_Hirshfeld_moment_muB": 2.48, "cell's_moment_muB": 2.0, "atoms_around_the_adatom_A": "V 0.00 0.00 0.00; S 0.04 2.15 -0.80; S -1.84 -1.11 -0.80; S 1.87 -1.08 -0.81; Zr -1.84 1.06 -2.36; Zr 0.02 -2.18 -2.37; Zr 1.89 1.07 -2.37; S 0.02 -0.01 -3.76"}, "saddle of the hop": {"energy_over_the_lowest_site_eV": 0.838, "place": "1.0 Å from the site above Zr", "nearest_neighbours_A": "2 S at 2.29, 1 Zr at 2.92", "height_over_the_clean_slab's_outermost_atom_A": 1.01, "most_displaced_atom_of_the_slab": "Zr, by 0.29 Å", "adatom's_Bader_charge_e": 1.11, "adatom's_Hirshfeld_moment_muB": 3.02, "cell's_moment_muB": 3.0, "adatom's_rough_share_of_the_motion_along_the_path": 0.9, "atoms_around_the_adatom_A": "V 0.00 0.00 0.00; S -0.96 -1.76 -1.11; S 1.04 1.71 -1.11; Zr -0.87 0.50 -2.74; S -2.47 1.43 -0.95; S 2.63 -1.52 -0.94; Zr 0.98 -2.73 -2.55; Zr 2.85 0.52 -2.55; S 1.04 -0.60 -4.00"}, "other site 1": {"energy_over_the_lowest_site_eV": 0.203, "place": "the site above Zr", "nearest_neighbours_A": "3 S at 2.34, 1 Zr at 2.92", "height_over_the_clean_slab's_outermost_atom_A": 1.08, "most_displaced_atom_of_the_slab": "Zr, by 0.40 Å", "adatom's_Bader_charge_e": 1.26, "adatom's_Hirshfeld_moment_muB": 2.56, "cell's_moment_muB": 2.0, "atoms_around_the_adatom_A": "V 0.00 0.00 0.00; S -1.77 1.02 -1.14; S 1.77 1.02 -1.14; S 0.00 -2.04 -1.14; Zr 0.00 0.00 -2.92; S 3.64 -2.10 -1.07; S -3.63 -2.10 -1.07; S 0.00 4.20 -1.07"}}, "clean_surface": {"band_edges_on_a_Γ_centred_3x3_mesh_from_the_vacuum_eV": {"r²SCAN+rVV10": [-6.8, -5.26], "HSE06+D3(BJ)": [-7.11, -5.08]}, "the_same_at_the_k_points_of_the_adatom's_runs,_which_can_miss_the_edges": {"r²SCAN+rVV10": [-6.8, -5.27], "HSE06+D3(BJ)": [-7.11, -5.08]}}, "free_atom": {"moment_muB": {"r²SCAN+rVV10": 5.0, "rev-vdW-DF2": 5.0, "PBEsol": 5.0, "HSE06+D3(BJ)": 5.0}, "has_fractional_occupations_in": ["rev-vdW-DF2", "PBEsol"], "note": "Each is that method's lowest state, while the real atom has 3 unpaired electrons (by ASE's table)."}, "notes_on_the_results": {"doubts": ["In r²SCAN+rVV10 the lowest site, saddle of the hop and other site 1 have partly filled or nearly touching levels, so the energy and moment there may depend on the cell and the k-mesh, and no polaron was sought.", "For the lowest site and saddle of the hop, the program warned in HSE06+D3(BJ) of excitonic instability.", "In HSE06+D3(BJ) the lowest site and saddle of the hop have partly filled or nearly touching levels, so the energy and moment there may depend on the cell and the k-mesh, and no polaron was sought.", "In HSE06+D3(BJ) the spin differs between a site and its saddle. The barrier assumes that it changes freely, and a crossing of the two states elsewhere on the path could lie higher."]}, "run_times": ["r²SCAN+rVV10 scan of a sheet's lattice constant in the DFT code (3 atoms): 15 s on 8 vCPUs (AMD EPYC).", "r²SCAN+rVV10 relaxation of a clean slab (48 atoms): 91 s on 16 vCPUs (AMD EPYC).", "search for sites and paths on the learned potential PET-OMat-S v1.0.0 (49 atoms): 51 s on 8 vCPUs (Intel Xeon).", "r²SCAN+rVV10 single points that steer the search in the DFT code, 4 runs (49 atoms): 15 to 19 s each on one H100.", "search for sites and paths on the learned potential PET-OMat-S v1.0.0, corrected to the DFT points so far, 3 runs (49 atoms): 63 to 93 s each on 8 vCPUs (AMD EPYC, Intel Xeon).", "r²SCAN+rVV10 points that settle a minimum, and its search for lower states, in the DFT code, 2 runs (49 atoms): 30 to 71 s each on one H100.", "r²SCAN+rVV10 points that settle a saddle, and its search for lower states, in the DFT code (49 atoms): 47 s on one H100.", "r²SCAN+rVV10 single point of a clean slab, with the search for lower states, in the DFT code (48 atoms): 91 s on 16 vCPUs (AMD EPYC).", "r²SCAN+rVV10 states of a free atom in the DFT code (1 atoms): 68 s on 8 vCPUs (AMD EPYC).", "r²SCAN+rVV10 single point of a clean slab, for its band edges, in the DFT code (48 atoms): 8 s on one H200.", "r²SCAN+rVV10 single points for the adatom's vibrations in the DFT code, 2 runs (49 atoms): 22 to 23 s each on one H100.", "rev-vdW-DF2 scan of a sheet's lattice constant in the DFT code (3 atoms): 20 s on 8 vCPUs (AMD EPYC).", "rev-vdW-DF2 relaxation of a clean slab, 2 runs (48 atoms): 13 to 60 s each on 16 vCPUs (AMD EPYC).", "rev-vdW-DF2 single point of a clean slab, with the search for lower states, in the DFT code (48 atoms): 45 s on 16 vCPUs (AMD EPYC).", "rev-vdW-DF2 states of a free atom in the DFT code (1 atoms): 48 s on 8 vCPUs (AMD EPYC).", "rev-vdW-DF2 points that settle a minimum, and its search for lower states, in the DFT code, 2 runs (49 atoms): 28 to 48 s each on one H100.", "rev-vdW-DF2 points that settle a saddle, and its search for lower states, in the DFT code (49 atoms): 29 s on one H100.", "PBEsol scan of a sheet's lattice constant in the DFT code (3 atoms): 11 s on 8 vCPUs (AMD EPYC).", "PBEsol relaxation of a clean slab, 2 runs (48 atoms): 12 to 39 s each on 16 vCPUs (AMD EPYC).", "PBEsol single point of a clean slab, with the search for lower states, in the DFT code (48 atoms): 30 s on 16 vCPUs (AMD EPYC).", "PBEsol states of a free atom in the DFT code (1 atoms): 22 s on 8 vCPUs (AMD EPYC).", "PBEsol points that settle a minimum, and its search for lower states, in the DFT code, 2 runs (49 atoms): 26 to 29 s each on one H100.", "PBEsol points that settle a saddle, and its search for lower states, in the DFT code (49 atoms): 52 s on one H100.", "HSE06+D3(BJ) single point of a clean slab, with the search for lower states, in the DFT code (48 atoms): 27 s on one H200.", "HSE06+D3(BJ) states of a free atom in the DFT code (1 atoms): 238 s on 8 vCPUs (Intel Xeon).", "HSE06+D3(BJ) single point of a clean slab, for its band edges, in the DFT code (48 atoms): 14 s on one H200.", "HSE06+D3(BJ) single points, with the search for lower states, in the DFT code (49 atoms): 64 s on one H100."]}